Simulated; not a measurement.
{"formula": "Ba3Au3Ga2", "space_group": "Cmcm", "property": "orbital make-up of the electronic states", "method": {"name": "r²SCAN, with Löwdin's projections of the states", "program": "our DFT code", "known_error": "In our tests on 61 crystals, our DFT code and VASP agreed within 0.05 eV on a centre and 1 point on a share nine times in ten, but another choice of orbitals often changes a share by 10 to 60% of itself, and typically moves a centre by 0.1 eV, or by 0.3 for an early metal's d and 0.7 for a metal's p."}, "notes": ["Our DFT code projects the states on free atoms' orbitals, made orthogonal by Löwdin's method, and our own script averages over energy, so counts and shares are approximate.", "A shell's centre is the mean energy of the middle 80% of its filled states, over all its element's atoms, and its marks are the means around their 10% and 90% points. Its count includes its share of the bonds, so a formally empty shell has one too.", "Energies are from the Fermi level, and states are counted down to −12 eV, or −17 for Ba 5p, Ga 4s and Ga 4p. A shell may have gaps between its marks, so its centre is a mean and needn't be a level. Weight in a distant band can pull a mark far out, and the centre too.", "Densities of states are of both spins, and are converged to about 5%, except beside narrow peaks and in dips. Those at the Fermi level are averaged over about 0.1 eV, so beside a steep edge they take in its tail.", "The rest of the states lies in shells that aren't named, such as most elements' outer s, or in no orbital, as between the atoms. Most metals' empty p shells aren't projected on, so their neighbours' counts and shares take in part of that weight.", "The empty d shell of Ba is projected on for the shares, and not for the counts.", "The d shell of Ba is wide enough to take in part of the neighbours' states, so its weight at the Fermi level can be too high.", "These states are calculated without spin–orbit coupling, which would split Au 5d and Ba 5p."], "values": {"filled_shells": {"Ba 5p": {"electrons_per_atom": 6.0, "centre_eV": -14.09, "lower_mark_eV": -14.4, "upper_mark_eV": -13.7}, "Au 5d": {"electrons_per_atom": 9.7, "centre_eV": -4.65, "lower_mark_eV": -5.3, "upper_mark_eV": -4.1}, "Ga 4s": {"electrons_per_atom": 1.6, "centre_eV": -5.98, "lower_mark_eV": -8.0, "upper_mark_eV": -1.8}, "Ga 4p": {"electrons_per_atom": 2.7, "centre_eV": -2.38, "lower_mark_eV": -6.6, "upper_mark_eV": -0.2}}, "states_at_the_fermi_level_per_eV_per_atom": 0.61, "mean_states_per_eV_per_atom_in_ranges_from_the_fermi_level": {"−1.5 to 0 eV": 0.46, "−0.3 to 0 eV": 0.62, "0 to 0.3 eV": 0.59, "0 to 1.5 eV": 0.68}, "shares_at_the_fermi_level_percent": {"Ba 5d": 46, "Ga 4p": 31, "Au 5d": 5, "Ga 4s": 2, "the rest": 17}, "states_at_the_fermi_level_per_eV_per_atom_of_its_element": {"Ba 5d": 0.74, "Au 5d": 0.08, "Ga 4s": 0.05, "Ga 4p": 0.74}}, "structure": {"cell": {"a": 4.706, "b": 12.203, "c": 16.143}, "sites": [["Ba", "4c", 0, 0.1303, 0.25], ["Ba", "8f", 0, 0.4206, 0.102], ["Au", "4c", 0, 0.8206, 0.25], ["Au", "8f", 0, 0.1452, 0.0431], ["Ga", "8f", 0, 0.2884, 0.5913]], "relaxed_in": "r²SCAN", "starting_structure": "a calculated one from the Alexandria database"}, "ground_state": {"method": "r²SCAN", "program": "our DFT code", "energy_above_hull_meV_per_atom": 83, "magnetic_order": "none"}, "notes_on_the_results": {"notes": ["Within 1.5 eV of the Fermi level the density of states, per eV and atom and averaged over about 0.1 eV, is highest (0.88) at +0.55 eV. Within 1.5 eV of the Fermi level it is lowest (0.23) at −1.30 eV."]}, "run_times": {"this_property": ["Our DFT code, r²SCAN single point with density of states, 2 runs (16 atoms, 192 k-points, 900-point k-mesh for the density of states): 2.1 to 2.5 min each on 16 vCPUs (Intel Xeon).", "Of these, the runs added for the analysis of the shells (methods run: r²SCAN) used 34 vCPU-minutes.", "Of these, the runs added for the analysis of the Fermi level (methods run: r²SCAN) used 40 vCPU-minutes.", "A calculation may also rest on runs that weren't added for it."]}}